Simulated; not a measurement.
{"formula": "RbTl2MgF5", "space_group": "Immm", "property": "spin–orbit splittings at the band edges", "method": {"name": "r²SCAN with spin–orbit coupling", "program": "dft", "known_error": "In our tests on 11 semiconductors with no atom heavier than tellurium, r²SCAN's split-off energies were typically 5% under the measured ones (in Carrier and Wei, arXiv:cond-mat/0403409), while its gaps are usually too narrow, and its spin splittings have had only one test against measurement (Sakano et al., arXiv:1205.3005)."}, "notes": ["The bands, and so the gap, were made self-consistent with spin–orbit coupling, with no atom moved.", "The crystal has an inversion, which with time reversal keeps every level twofold, so no band's spins are split.", "Coordinates of k are in the reciprocal axes of the conventional cell.", "The remaining notes are on the crystal's structure and ground state.", "Without spin–orbit coupling, the gap in r²SCAN of a halide of Tl or Pb is typically about 10% too narrow.", "With spin–orbit coupling a gap in r²SCAN is usually too narrow, so it needn't be nearer the real one than the gap without."], "structure": {"cell": {"a": 3.924, "b": 6.227, "c": 13.187}, "sites": [["Rb", "2a", 0, 0, 0], ["Tl", "4j", 0.5, 0, 0.291], ["Mg", "2c", 0.5, 0.5, 0], ["F", "2d", 0.5, 0, 0.5], ["F", "8l", 0, 0.2227, 0.3911]], "relaxed_in": "r²SCAN", "starting_structure": "a calculated one from the Alexandria database"}, "values": {"r²SCAN_gap_without_the_coupling_eV": 4.02, "r²SCAN_gap_with_the_coupling_eV": 3.86, "valence_top_at": "near k = (0.37, 0, 0)", "conduction_bottom_at": "zone-boundary point k = (0.5, 0.5, 0)", "valence_spin_splitting_meV": 0, "valence_spin_splitting_coefficient_α_eV_Å": 0, "conduction_spin_splitting_meV": 0, "conduction_spin_splitting_coefficient_α_eV_Å": 0}, "ground_state": {"method": "r²SCAN", "program": "dft", "energy_above_hull_meV_per_atom": 29, "magnetic_order": "none"}, "notes_on_the_results": {"notes": ["Without the coupling, neither edge is a threefold level that lies clear of the other bands, so no split-off energy is given."]}, "run_times": {"this_property": ["r²SCAN+SOC single point with band energies (9 atoms, 72 k-points, with a search for the band edges over many further k-points): 5 s on 16 vCPUs (AMD EPYC)."]}}